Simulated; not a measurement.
{"fragment": "IrCl(CO)3", "formula": "IrC3O3Cl", "covered_by": "B*, 22 in the cell, or 21.3 a nm²", "face": "Ir(111)", "about": "Part of a network of reactions for the thermal atomic layer deposition of Ir on itself. The slab was cut from the crystal at rev-vdW-DF2's lattice (a = 3.859 Å), and is 11.1 Å thick, with its lowest 67% of atoms held. In rev-vdW-DF2's tests of this slab with Cl, CO and an adatom, a finer k-mesh than the energies' moved an energy of adsorption by up to 0.02 eV (1.0%), a wider cell (where the site was the same) by 0.05 eV (2.3%), and more held layers by 0.06 eV (2.9%), where the percentages are of those energies' mean size.", "method": "Plane-wave PAW DFT in our DFT code. rev-vdW-DF2 made the structures and vibrations, from starts that learned potentials proposed, and r²SCAN+rVV10, optB88-vdW and RPBE are single points on those structures. optB88-vdW is close kin to rev-vdW-DF2, so their agreement shows little. RPBE has no dispersion, so it binds large fragments too weakly, to the slab and to each other. A star marks what is adsorbed. Energies are electronic, with no zero-point energy unless they say so. PET-MAD ran with D3 dispersion. The slab is Ir96, with its lowest 64 atoms held, in a cell of 1.03 nm² by 30 Å, with a dipole correction. Its k-mesh is 2×2 shifted for structures and 3×3 shifted for energies, which are extrapolated from a Gaussian smearing of 0.2 eV. Each energy had a search for lower electronic states. rev-vdW-DF2's also tested for a magnet, and the other methods have spin only where it found one. In a bond or a structure the slab's atoms are marked (s) and the layer's (l), and z is from the slab's highest atom under the layer alone. Atoms count as bonded within 1.22 times the sum of their covalent radii plus 0.1 Å, and hollows of different stacking aren't told apart. Wavenumbers are with the slab held still, so by the reduced mass the stretch of a bond to one of its atoms is too low, by up to about half where that atom is much the lighter. The layer is held still too, so the stretch of a heavy atom's bond to one of its light atoms can be several times too low. The layer serves as the surface. Its atoms stay near their places in the lowest arrangement found in which all touch the slab, and none of the slab's moves by over about 1.8 Å. Each energy is taken against that layer alone. Whatever the equation names is added to the whole layer. Whether such a layer would form, or last at a process's temperature, isn't tested here.", "the_layer_alone_in_rev-vdW-DF2": {"copies_by_their_bonds": {"B to 3 Ir": 10, "B to 2 Ir": 6, "B to 1 Ir": 5, "B to 7 Ir": 1}, "contacts_of_bonding_length_between_copies": {"B–B": 33}, "copies_under_a_slab_atom": 1, "it_rebuilds_the_face": "It moves atoms of the slab by up to about 1.4 Å."}, "known_errors": ["Against 9 binding energies of H, O and small molecules on Ru, Rh and Ir, derived from measurements, the mean absolute error was 0.33 eV (29% of the mean size) in rev-vdW-DF2, 0.49 (43%) in r²SCAN+rVV10, 0.33 (29%) in optB88-vdW and 0.29 (25%) in RPBE. In rev-vdW-DF2, all of them were too strong. RPBE's error is mostly that of NH₃ and two alkanes, which it binds too weakly or not at all. In rev-vdW-DF2, 7 differences between them of over 0.2 eV (0.61 on average) were 25% off, and 100% had the right sign. So rev-vdW-DF2 missed our pass mark (0.2 eV and 25%, with differences under 50% off and 85% right in sign). Trends between faces are barely tested. No measured case had a halogen, a precursor or a large ligand, or was on Mo or a compound.", "In all 26 whole reactions that were checked against tabulated enthalpies (of metal halides, carbonyls and RuO₄), all four methods put the way from the gaseous precursor to the film too far uphill, by a mean 1.6 to 1.9 eV a molecule (47% to 57% of the mean size). Their spread doesn't show this error, and how it's shared among the steps is unknown.", "That check is of clean faces. Among spectators only two values were checked, water's binding among O on Ru and CO's barrier to burning among O on Rh (with 0.44 of a layer, against the measured 0.5), and the mean absolute error was 0.18 eV (20% of the mean size) in rev-vdW-DF2, 0.33 (37%) in r²SCAN+rVV10, 0.18 (21%) in optB88-vdW and 0.27 (30%) in RPBE. These are too few for a pass.", "A lower arrangement may exist. A fragment that is no step's reactant has seldom had such a start.", "Of 161 random states and tops on covered faces, a search twice as long from another seed found one lower by over 0.1 eV for 29 (18%), by 1.12 eV at most, and only a higher one for 25. It found one for 1 of the 2 that had none.", "In 14 random cases with no spin in the narrower cells, VASP's r²SCAN+rVV10 gave the saddles' heights over their two ends within 0.008 eV of this program's on average (1.0% of their mean size), and 0.04 eV at worst."], "search": "The learned potential PET-MAD relaxed 112 starts, and then 96 changes to the lowest. The starts brought the free molecule down onto the layer, and as that could bond its centre to the surface, 72 more were docked. Another learned potential relaxed the lowest again, with more starts. DFT relaxed 5 of the proposed structures.", "reaction": "IrCl(CO)3(g) → IrCl(CO)3*", "its_energy_eV": {"covered": {"rev-vdW-DF2": -2.46, "r²SCAN+rVV10": -2.71, "optB88-vdW": -2.3, "RPBE": -0.68, "range": "2.03 eV, 100% of their mean size (0.41 eV without RPBE)", "signs": "agree"}, "clean": {"rev-vdW-DF2": -3.33, "r²SCAN+rVV10": -3.95, "optB88-vdW": -3.24, "RPBE": -1.56}}, "rise_from_the_clean_face_eV": {"rev-vdW-DF2": 0.87, "r²SCAN+rVV10": 1.24, "optB88-vdW": 0.94, "RPBE": 0.88, "range": "0.37 eV, 38% of their mean size (0.37 eV without RPBE)", "signs": "agree"}, "in_rev-vdW-DF2": {"bonded": "Ir to 3 B; C to 1 B; O to 1 B", "bonded_on_the_clean_face": "Ir to 3 Ir; C to 1 Ir (×2); Cl to 1 Ir", "bonds_to_the_slab_Å": {"Ir1–B(l)": [2.19, 2.24, 2.32], "C4–B(l)": [1.55], "O5–B(l)": [1.45]}, "own_bonds_Å": {"Ir1–C2": 1.94, "C2–O3": 1.14, "Ir1–C4": 2.03, "C4–O5": 1.32, "Ir1–C6": 1.94, "C6–O7": 1.15, "Ir1–Cl8": 2.48}, "bader_charge_e": -1.37, "bader_charges_e": {"Ir1": 0.59, "C2": 1.05, "O3": -1.07, "C4": -0.08, "O5": -1.26, "C6": 1.02, "O7": -1.08, "Cl8": -0.52}, "work_function_eV": {"the_layer_alone": 5.32, "with_it": 5.24}, "structure_Å": "Ir1 0.00 0.00 2.37; C2 -1.45 0.54 3.55; O3 -2.30 0.90 4.22; C4 -0.95 -1.66 1.70; O5 -1.33 -2.69 2.44; C6 1.14 -0.88 3.66; O7 1.82 -1.46 4.38; Cl8 1.00 2.24 2.75; B(l) 1.77 -0.42 0.93; B(l) 0.26 0.44 0.24; B(l) -1.38 0.60 0.71; B(l) -1.21 -1.83 0.19; B(l) -1.52 -3.82 1.54"}, "doubts": ["Some of these results are doubtful; see the notes after them."], "notes_on_the_results": {"doubts": ["IrCl(CO)3* moves an atom of the slab or the layer by 0.92 Å, so it doesn't simply lie on the face as that was cut.", "In rev-vdW-DF2 1 of 5 starts of IrCl(CO)3* didn't stay as they were. The lowest of those became Ir(CO)3* + Cl*, 1.00 eV below the given state, which may be short-lived.", "On PET-MAD 22 of 64 starts of IrCl(CO)3* on the clean face broke up, so it may split as it lands. Its state is only the lowest that stayed whole."]}, "run_times": ["a search for a fragment's layers with the learned potential PET-MAD (120 atoms): 2,383 s on 16 vCPUs (AMD EPYC).", "anneals by molecular dynamics, and relaxations with a learned potential, and not DFT (118 atoms): 111 s on one shared H100.", "relaxations with a learned potential, and not DFT, 2 runs (118 to 126 atoms): 3 to 51 s each on one shared H100.", "rev-vdW-DF2 relaxation of a slab in our DFT code, 10 runs (118 to 126 atoms): 94 to 524 s each on 16 vCPUs (AMD EPYC, Intel Xeon).", "rev-vdW-DF2 single point on a slab in our DFT code, with a search for lower electronic states, 5 runs (118 to 126 atoms): 68 to 828 s each on 16 vCPUs (AMD EPYC, Intel Xeon).", "a search for a fragment's poses with the learned potential PET-MAD (126 atoms): 1,959 s on 16 vCPUs (AMD EPYC).", "r²SCAN+rVV10 single point on a slab in our DFT code, with a search for lower electronic states, 2 runs (118 to 126 atoms): 284 to 435 s each on 16 vCPUs (AMD EPYC).", "optB88-vdW single point on a slab in our DFT code, with a search for lower electronic states, 2 runs (118 to 126 atoms): 139 to 145 s each on 16 vCPUs (Intel Xeon).", "RPBE single point on a slab in our DFT code, with a search for lower electronic states, 2 runs (118 to 126 atoms): 83 to 109 s each on 16 vCPUs (AMD EPYC).", "rev-vdW-DF2 force constants of an adsorbate by finite differences in our DFT code, 2 runs (126 atoms): 631 to 786 s each on 16 vCPUs (AMD EPYC)."]}